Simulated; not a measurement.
{"material": "Fm-3m CaF₂(110) on Ia-3 AgSbF₆(110)", "family": "junctions of semiconductors and insulators", "design": {"substrate": "AgSbF6", "film": "CaF2", "fit": 1}, "method": "One abrupt interface between two stoichiometric slabs in vacuum, at 0 K, with the film strained to the substrate. Indices are on the axes of each space group's standard setting. Each crystal was relaxed beforehand in r²SCAN+rVV10 in VASP. The learned potential PET-MAD ranked its faces and endings, and with D3 chose the arrangement, and but for magnetic metals and some other magnets set the film's thinning and inner displacements and each slab's far face, which DFT holds as they are. r²SCAN+rVV10 in our DFT code (PAW, 480 eV, dipole correction) relaxed up to 6 Å on each side of the interface, and the same atoms of each slab alone, for up to three pairs of endings. The values are those of the pair with the highest work of separation less the cost of its two cuts, which is the potential's less what the bare slabs gain in DFT. Band edges are those of the unstrained bulk crystals in HSE06, plus any spin–orbit shift from r²SCAN in VASP, lined up by the atoms' potentials in each slab's middle, and followed to the interface along any field there.", "check_against_measurements": {"summary": "The valence offsets were compared with published measurements on 103 pairs, whatever face was measured, and the conduction offsets on 40, many of them derived from measured gaps. They were 0.91 and 0.93 eV off (root mean square). Half of the valence offsets were within 0.38 eV, but 19 missed by over 1 eV, and the worst by 3.9 eV. Sorted afterwards, those with a face that is said to be made neutral by a partly filled plane, or with a warning of a field, did no better than predicting no change, and those with a gap of over 6 eV were about 1.2 eV off. The work and the dipole are unchecked. About a fifth of the library was added after this comparison: most of its magnets, ordered alloys and semimetals, every crystal of over 24 atoms, and those with Pr, Nd or a noble gas.", "properties": {"valence offset": {"bar": "missed, with a mean error in a change of 0.92 eV, against a bar of 0.35 and 1.76 for predicting no change", "least_change_taken_as_resolved": "0.95 eV"}, "conduction offset": {"bar": "missed, with a mean error in a change of 0.70 eV, against a bar of 0.35 and 1.42 for predicting no change", "least_change_taken_as_resolved": "0.95 eV"}}}, "known_limit": "Our DFT code often warns that a k-mesh, which is shifted off Γ, lacks the crystal's symmetry. For 107 bulk crystals with that warning, the HSE06 gaps were within 0.1 eV of VASP's. Its effect on the slabs is untested.", "warnings": ["Only those faces of AgSbF₆ that have small cells were tried, so it may have one of lower energy.", "Nothing tests how far the two crystals would react in time, or whether this interface could be grown. Other faces, endings or oxygen contents can give very different values."], "caution": "Some of these results are doubtful; see the notes after them.", "substrate": {"formula": "AgSbF6", "space_group": "Ia-3", "lattice_lengths_A": [9.587, 9.587, 9.587], "face": "(110)", "cells_in_the_ending": 1, "outer_planes_before_relaxing": "F, F₂ at 0.5 Å, F₂ at 1.3 Å, Ag₂Sb₂F at 1.7 Å (the cut goes through a plane of F₃, and leaves it partly filled, with F)", "on_the_relaxed_bare_face": "each element's outermost atom lies at a depth of 0.0 Å for F, 1.8 Å for Sb and 2.0 Å for Ag", "hse06_gap_eV": 3.34, "r2scan_rvv10_gap_without_spin_orbit_coupling_eV": 2.0, "spin_orbit_coupling_included": true, "bare_ionisation_energy_eV": 9.08, "bare_electron_affinity_eV": 5.75}, "film": {"formula": "CaF2", "space_group": "Fm-3m", "lattice_lengths_A": [5.427, 5.427, 5.427], "face": "(110)", "cells_in_the_ending": 1, "outer_planes_before_relaxing": "CaF₂, CaF₂ at 1.9 Å", "on_the_relaxed_bare_face": "each element's outermost atom lies at a depth of 0.0 Å for F and 0.2 Å for Ca", "note": "The lattice lengths are the unstrained crystal's, and the bare levels the strained film's.", "hse06_gap_eV": 9.49, "r2scan_rvv10_gap_without_spin_orbit_coupling_eV": 7.94, "spin_orbit_coupling_included": false, "bare_ionisation_energy_eV": 8.78, "bare_electron_affinity_eV": -0.71}, "fit": "6 cells of CaF₂(110) on 2 of AgSbF₆(110), with [1-1-1] along [001], in 130.0 Å² and 372 atoms; the film is strained by +2.0% and +2.0% in the plane and −1.8% along its normal", "values": {"valence_offset_eV": -1.73, "conduction_offset_eV": 4.43, "work_of_separation_J_per_m2": 0.47, "shortest_distance_across_A": 2.21, "interface_dipole_eV": -2.03, "alignment": "straddling (type I), with the lower conduction edge in AgSbF₆ and the higher valence edge in AgSbF₆"}, "standard_errors": {}, "definitions": {"valence_offset_eV": "The film's valence edge less the substrate's.", "conduction_offset_eV": "The film's conduction edge less the substrate's.", "work_of_separation_J_per_m2": "The energy to part the interface into two relaxed slabs, with the film still strained.", "shortest_distance_across_A": "The shortest distance between an atom of the substrate and one of the film.", "interface_dipole_eV": "How far joining raises the film's levels against the substrate's, from where a common vacuum level puts them."}, "search": ["the learned potential PET-MAD, with D3's dispersion, relaxed 32 placings, and has a work of separation of 0.49 J/m² for this one", "AgSbF₆ ends, before relaxing and in one cell of its face, in F, F₂ at 0.5 Å, F₂ at 1.3 Å, Ag₂Sb₂F at 1.7 Å (the cut goes through a plane of F₃, and leaves it partly filled, with F)", "CaF₂ ends, before relaxing and in one cell of its face, in CaF₂, CaF₂ at 1.9 Å"], "other_endings": [], "bonding": "shortest distance across 2.21 Å (F–Ag, the film's atom first); contacts within 1.17 times their covalent radii and 0.7 Å of both atoms' shortest: F–Ag 2.3 per nm² at 2.21–2.27 Å, Ca–F 4.6 per nm² at 2.22–2.65 Å", "structure": {"cell_A": [[5.535, 7.828, 0.0], [-11.071, 7.828, 0.0], [0.0, 0.0, 53.76]], "symbols": "F F F F F F Ag Ag Sb Sb F F F F F F F F F F F F Ag Ag Sb Sb F F F F F F F F F F F F Ag Ag Sb Sb F F F F F F F F F F F F Ag Ag Sb Sb F F F F F F F F F F F F Ag Ag Sb Sb F F F F F F F F F F F F Ag Ag Sb Sb F F F F F F F F F F F F Ag Ag Sb Sb F F F F F F F F F F F F Ag Ag Sb Sb F F F F F F F F F F F F Ag Ag Sb Sb F F F F F F F F F F F F Ag Ag Sb Sb F F F F F F F F F F F F Ag Ag Sb Sb F F F F F F F F F F F F Ag Ag Sb Sb F F F F F F Ca F F Ca F F Ca F F Ca F F Ca F F Ca F F Ca F F Ca F F Ca F F Ca F F Ca F F Ca F F Ca F F Ca F F Ca F F Ca F F Ca F F Ca F F Ca F F Ca F F Ca F F Ca F F Ca F F Ca F F Ca F F Ca F F Ca F F Ca F F Ca F F Ca F F Ca F F Ca F F Ca F F Ca F F Ca F F Ca F F Ca F F Ca F F Ca F F Ca F F Ca F F Ca F F Ca F F Ca F F Ca F F Ca F F Ca F F Ca F F Ca F F Ca F F Ca F F Ca F F Ca F F Ca F F Ca F F Ca F F Ca F F Ca F F Ca F F Ca F F", "substrate_atoms": 192, "positions_from_the_learned_potential_A": [[0.07, 5.85, 7.31], [-5.54, 10.63, 7.69], [-6.1, 7.98, 8.09], [-2.18, 5.53, 8.79], [-0.12, 3.69, 8.92], [-3.86, 8.91, 9.0], [1.14, 1.67, 9.67], [3.84, 6.22, 9.35], [-5.69, 9.49, 9.16], [-0.3, 5.57, 9.12], [-7.52, 9.98, 9.39], [-0.41, 7.45, 9.43], [1.57, 5.63, 9.57], [-5.19, 10.87, 10.37], [-5.81, 8.3, 10.67], [-5.67, 15.02, 10.94], [-0.65, 5.33, 10.99], [1.64, 3.37, 11.28], [-7.21, 12.72, 11.5], [-0.57, 1.71, 12.1], [-9.28, 8.33, 12.34], [-7.17, 10.26, 12.45], [-1.69, 3.87, 12.58], [-6.9, 7.89, 12.8], [2.75, 3.93, 12.71], [5.53, 7.83, 12.72], [1.64, 5.46, 12.95], [3.73, 7.33, 13.07], [-5.0, 13.94, 13.32], [1.64, 2.94, 13.9], [-7.18, 12.29, 14.15], [-5.0, 10.12, 14.31], [0.14, 0.62, 14.51], [0.14, 7.11, 14.67], [-0.54, 4.49, 14.91], [-7.34, 9.72, 15.5], [-5.4, 7.92, 15.75], [1.8, 5.32, 15.86], [4.15, 5.87, 16.1], [1.38, 1.96, 16.1], [0.0, 5.87, 16.1], [-5.54, 9.79, 16.1], [-1.8, 6.43, 16.35], [-5.67, 11.65, 16.46], [-3.73, 9.85, 16.71], [0.54, 7.25, 17.29], [-0.14, 4.63, 17.54], [-8.44, 11.12, 17.7], [-6.08, 9.45, 17.9], [4.41, 7.28, 18.06], [-9.95, 8.8, 18.3], [2.23, 5.64, 18.89], [-6.5, 12.23, 19.14], [-1.64, 6.31, 19.25], [-6.92, 7.83, 19.49], [-1.38, 3.91, 19.49], [5.54, 7.83, 19.49], [2.77, 3.91, 19.49], [-3.89, 9.34, 19.74], [0.96, 3.42, 19.85], [-7.76, 10.02, 20.1], [4.41, 6.86, 20.68], [-9.95, 8.37, 20.93], [0.54, 6.21, 21.09], [2.91, 4.54, 21.29], [-5.4, 11.03, 21.45], [-6.08, 8.4, 21.69], [-1.82, 5.85, 22.37], [0.17, 4.02, 22.6], [-3.76, 9.18, 22.73], [1.41, 2.01, 22.91], [-6.9, 13.49, 22.99], [-5.57, 9.8, 22.91], [0.0, 5.89, 22.89], [-7.35, 10.44, 23.13], [-0.15, 7.78, 23.19], [1.83, 5.98, 23.46], [-5.0, 11.17, 24.1], [-5.8, 8.6, 24.35], [5.14, 7.3, 24.66], [-0.48, 5.67, 24.72], [1.93, 3.7, 25.27], [-6.86, 12.78, 25.56], [-0.58, 2.07, 25.65], [-9.27, 8.7, 25.2], [-7.32, 10.7, 27.18], [-1.28, 3.45, 27.46], [0.7, 7.95, 25.62], [2.78, 4.48, 26.76], [0.24, 0.42, 26.15], [2.0, 6.2, 26.44], [4.19, 7.93, 27.17], [-4.44, 14.56, 26.9], [1.22, 4.06, 27.76], [-7.27, 13.07, 28.17], [-10.01, 9.25, 27.55], [-8.23, 5.85, 7.31], [-2.77, 2.81, 7.69], [2.2, 7.98, 8.09], [-4.95, 13.36, 8.79], [-2.89, 11.51, 8.92], [-1.09, 1.08, 9.0], [-1.63, 9.5, 9.67], [-4.46, 6.22, 9.35], [2.61, 9.49, 9.16], [-3.07, 13.4, 9.12], [0.78, 9.98, 9.39], [-8.72, 7.45, 9.43], [-6.74, 5.63, 9.57], [-2.42, 3.04, 10.37], [2.5, 8.3, 10.67], [-2.9, 7.19, 10.94], [-3.42, 13.15, 10.99], [-1.13, 11.19, 11.28], [-4.44, 4.9, 11.5], [-3.34, 9.53, 12.1], [-0.97, 8.33, 12.34], [1.13, 10.26, 12.45], [-4.46, 11.7, 12.58], [1.4, 7.89, 12.8], [-5.55, 3.93, 12.71], [-2.77, 7.83, 12.72], [-6.66, 5.46, 12.95], [-4.57, 7.33, 13.07], [-2.23, 6.11, 13.32], [-1.12, 10.77, 13.9], [-4.41, 4.46, 14.15], [-2.23, 2.29, 14.31], [-2.63, 8.45, 14.51], [-8.16, 7.11, 14.67], [-3.31, 12.32, 14.91], [0.96, 9.72, 15.5], [2.91, 7.92, 15.75], [-6.5, 5.32, 15.86], [-4.15, 5.87, 16.1], [-1.38, 9.79, 16.1], [-2.77, 13.7, 16.1], [2.77, 9.79, 16.1], [-4.57, 14.25, 16.35], [-2.91, 3.82, 16.46], [-0.96, 2.02, 16.71], [-7.76, 7.25, 17.29], [-2.91, 12.46, 17.54], [-0.14, 11.12, 17.7], [2.23, 9.45, 17.9], [-3.89, 7.28, 18.06], [-1.64, 8.8, 18.3], [-6.08, 5.64, 18.89], [-3.73, 4.41, 19.14], [-4.41, 14.14, 19.25], [1.38, 7.83, 19.49], [-4.15, 11.74, 19.49], [-2.77, 7.83, 19.49], [0.0, 11.74, 19.49], [-1.12, 1.51, 19.74], [-1.8, 11.25, 19.85], [0.54, 10.02, 20.1], [-3.89, 6.86, 20.68], [-1.64, 8.37, 20.93], [-7.76, 6.21, 21.09], [-5.4, 4.54, 21.29], [-2.63, 3.2, 21.45], [2.23, 8.4, 21.69], [-4.63, 13.74, 22.34], [-2.79, 11.87, 22.47], [-0.94, 1.4, 22.64], [-1.31, 10.01, 22.61], [-4.17, 6.39, 23.0], [-2.74, 1.96, 22.89], [-8.33, 5.9, 22.86], [0.97, 10.25, 23.17], [-8.37, 7.77, 23.09], [-6.51, 5.87, 23.37], [-2.2, 3.33, 24.06], [2.64, 8.57, 24.36], [-3.53, 7.16, 25.33], [-3.34, 13.43, 24.66], [-1.29, 11.36, 24.69], [-4.38, 4.67, 24.68], [-3.88, 9.69, 26.44], [-1.53, 8.77, 25.55], [0.67, 10.31, 26.23], [-4.55, 12.08, 26.4], [-7.24, 7.34, 27.51], [-5.63, 4.19, 26.0], [-2.84, 8.14, 26.8], [-6.31, 5.98, 25.96], [-4.31, 7.48, 27.82], [-1.66, 6.68, 27.24], [-1.51, 11.7, 27.25], [-4.38, 4.77, 27.33], [-1.88, 9.06, 28.15], [2.21, 4.69, 46.26], [-0.07, 5.26, 46.44], [0.79, 2.83, 46.45], [-9.78, 9.26, 44.63], [-8.39, 11.2, 44.53], [1.74, 6.02, 44.52], [2.21, 4.7, 42.64], [-0.09, 5.34, 42.68], [0.82, 2.75, 42.68], [-9.78, 9.26, 40.78], [-8.39, 11.21, 40.78], [1.75, 6.01, 40.78], [2.21, 4.7, 38.9], [-0.09, 5.34, 38.9], [0.82, 2.75, 38.9], [-9.78, 9.26, 37.02], [-8.39, 11.21, 37.02], [1.75, 6.01, 37.02], [2.21, 4.7, 35.13], [-0.09, 5.34, 35.13], [0.82, 2.75, 35.13], [-9.77, 9.28, 33.31], [-8.35, 11.24, 33.21], [1.72, 6.01, 33.24], [2.18, 4.73, 31.32], [-0.17, 5.33, 31.32], [0.74, 2.78, 31.49], [-9.8, 9.29, 29.77], [-8.31, 11.0, 29.81], [1.68, 6.1, 29.57], [-3.33, 8.61, 46.26], [-5.6, 9.17, 46.44], [-4.74, 6.74, 46.45], [-4.25, 5.35, 44.63], [-2.86, 7.28, 44.53], [-3.79, 9.93, 44.52], [-3.32, 8.61, 42.64], [-5.63, 9.25, 42.68], [-4.71, 6.67, 42.68], [-4.25, 5.35, 40.78], [-2.86, 7.29, 40.78], [-3.79, 9.93, 40.78], [-3.32, 8.61, 38.9], [-5.63, 9.25, 38.9], [-4.71, 6.67, 38.9], [-4.25, 5.35, 37.02], [-2.86, 7.29, 37.02], [-3.79, 9.93, 37.02], [-3.32, 8.61, 35.13], [-5.63, 9.25, 35.13], [-4.71, 6.67, 35.13], [-4.25, 5.33, 33.26], [-2.86, 7.29, 33.24], [-3.82, 9.92, 33.23], [-3.34, 8.58, 31.35], [-5.76, 9.21, 31.33], [-4.8, 6.64, 31.41], [-4.26, 5.37, 29.58], [-2.74, 7.02, 29.84], [-3.91, 9.93, 29.63], [-5.17, 13.83, 46.26], [3.62, 6.56, 46.44], [-6.59, 11.96, 46.45], [-6.09, 10.57, 44.63], [-4.7, 12.5, 44.53], [-5.64, 15.15, 44.52], [-5.17, 13.83, 42.64], [3.6, 6.64, 42.68], [-6.56, 11.88, 42.68], [-6.09, 10.57, 40.78], [-4.7, 12.51, 40.78], [-5.64, 15.15, 40.78], [-5.17, 13.83, 38.9], [3.6, 6.64, 38.9], [-6.56, 11.88, 38.9], [-6.09, 10.57, 37.02], [-4.7, 12.51, 37.02], [-5.64, 15.15, 37.02], [-5.17, 13.83, 35.13], [3.6, 6.64, 35.13], [-6.56, 11.88, 35.13], [-6.08, 10.56, 33.22], [-4.67, 12.53, 33.27], [-5.62, 15.17, 33.26], [-5.15, 13.88, 31.39], [3.62, 6.59, 31.42], [-6.32, 11.93, 31.26], [-6.09, 10.58, 29.48], [-4.51, 12.21, 28.68], [-5.59, 15.23, 29.65], [0.36, 9.91, 46.26], [-1.91, 10.48, 46.44], [-1.05, 8.05, 46.45], [-0.56, 6.65, 44.63], [0.83, 8.59, 44.53], [-0.1, 11.24, 44.52], [0.37, 9.92, 42.64], [-1.94, 10.56, 42.68], [-1.02, 7.97, 42.68], [-0.56, 6.65, 40.78], [0.83, 8.6, 40.78], [-0.1, 11.23, 40.78], [0.37, 9.92, 38.9], [-1.94, 10.55, 38.9], [-1.02, 7.97, 38.9], [-0.56, 6.65, 37.02], [0.83, 8.6, 37.02], [-0.1, 11.23, 37.02], [0.37, 9.92, 35.13], [-1.94, 10.55, 35.13], [-1.02, 7.97, 35.13], [-0.56, 6.66, 33.24], [0.87, 8.61, 33.26], [-0.08, 11.24, 33.22], [0.43, 9.9, 31.26], [-1.93, 10.49, 31.39], [-0.91, 8.01, 31.39], [-0.52, 6.75, 29.55], [0.95, 8.56, 29.36], [-0.09, 11.34, 29.61], [-7.02, 7.3, 46.26], [-9.29, 7.87, 46.44], [-2.9, 13.27, 46.45], [-2.4, 11.87, 44.63], [-6.55, 5.98, 44.53], [-7.48, 8.63, 44.52], [-7.01, 7.31, 42.64], [-9.32, 7.95, 42.68], [-2.87, 13.19, 42.68], [-2.4, 11.87, 40.78], [-6.55, 5.99, 40.78], [-7.48, 8.62, 40.78], [-7.01, 7.31, 38.9], [-9.32, 7.94, 38.9], [-2.87, 13.19, 38.9], [-2.4, 11.87, 37.02], [-6.55, 5.99, 37.02], [-7.48, 8.62, 37.02], [-7.01, 7.31, 35.13], [-9.32, 7.94, 35.13], [-2.87, 13.19, 35.13], [-2.4, 11.85, 33.23], [-6.62, 5.97, 33.21], [-7.47, 8.63, 33.28], [-7.02, 7.26, 31.29], [-9.23, 7.93, 31.47], [-2.95, 13.09, 31.2], [-2.35, 11.66, 29.49], [-6.56, 5.96, 29.36], [-7.55, 8.57, 29.31], [-1.48, 3.39, 46.26], [-3.76, 3.95, 46.44], [2.64, 9.35, 46.45], [3.13, 7.96, 44.63], [-1.01, 2.06, 44.53], [-1.95, 4.71, 44.52], [-1.48, 3.39, 42.64], [-3.78, 4.03, 42.68], [2.67, 9.28, 42.68], [3.13, 7.96, 40.78], [-1.01, 2.07, 40.78], [-1.94, 4.71, 40.78], [-1.48, 3.39, 38.9], [-3.78, 4.03, 38.9], [2.67, 9.28, 38.9], [3.13, 7.96, 37.02], [-1.01, 2.07, 37.02], [-1.94, 4.71, 37.02], [-1.48, 3.39, 35.13], [-3.78, 4.03, 35.13], [2.67, 9.28, 35.13], [3.13, 7.97, 33.26], [-1.04, 2.07, 33.26], [-1.94, 4.71, 33.26], [-1.5, 3.39, 31.3], [-3.7, 4.05, 31.37], [2.72, 9.23, 31.33], [3.19, 7.85, 29.53], [-1.0, 2.04, 29.42], [-1.93, 4.62, 29.24]], "relaxed_positions_A": [[0.07, 5.85, 7.31], [-5.54, 10.63, 7.69], [-6.1, 7.98, 8.09], [-2.18, 5.53, 8.79], [-0.12, 3.69, 8.92], [-3.86, 8.91, 9.0], [1.14, 1.67, 9.67], [3.84, 6.22, 9.35], [-5.69, 9.49, 9.16], [-0.3, 5.57, 9.12], [-7.52, 9.98, 9.39], [-0.41, 7.45, 9.43], [1.57, 5.63, 9.57], [-5.19, 10.87, 10.37], [-5.81, 8.3, 10.67], [-5.67, 15.02, 10.94], [-0.65, 5.33, 10.99], [1.64, 3.37, 11.28], [-7.21, 12.72, 11.5], [-0.57, 1.71, 12.1], [-9.28, 8.33, 12.34], [-7.17, 10.26, 12.45], [-1.69, 3.87, 12.58], [-6.9, 7.89, 12.8], [2.75, 3.93, 12.71], [5.53, 7.83, 12.72], [1.64, 5.46, 12.95], [3.73, 7.33, 13.07], [-5.0, 13.94, 13.32], [1.64, 2.94, 13.9], [-7.18, 12.29, 14.15], [-5.0, 10.12, 14.31], [0.14, 0.62, 14.51], [0.14, 7.11, 14.67], [-0.54, 4.49, 14.91], [-7.34, 9.72, 15.5], [-5.4, 7.92, 15.75], [1.8, 5.32, 15.86], [4.15, 5.87, 16.1], [1.38, 1.96, 16.1], [0.0, 5.87, 16.1], [-5.54, 9.79, 16.1], [-1.8, 6.43, 16.35], [-5.67, 11.65, 16.46], [-3.73, 9.85, 16.71], [0.54, 7.25, 17.29], [-0.14, 4.63, 17.54], [-8.44, 11.12, 17.7], [-6.08, 9.45, 17.9], [4.41, 7.28, 18.06], [-9.95, 8.8, 18.3], [2.23, 5.64, 18.89], [-6.5, 12.23, 19.14], [-1.64, 6.31, 19.25], [-6.92, 7.83, 19.49], [-1.38, 3.91, 19.49], [5.54, 7.83, 19.49], [2.77, 3.91, 19.49], [-3.89, 9.34, 19.74], [0.96, 3.42, 19.85], [-7.76, 10.02, 20.1], [4.41, 6.86, 20.68], [-9.95, 8.37, 20.93], [0.54, 6.21, 21.09], [2.91, 4.54, 21.29], [-5.4, 11.03, 21.45], [-6.08, 8.4, 21.69], [-1.82, 5.85, 22.36], [0.16, 4.03, 22.57], [-3.76, 9.19, 22.72], [1.41, 2.03, 22.92], [-6.89, 13.46, 23.02], [-5.57, 9.8, 22.9], [0.0, 5.89, 22.89], [-7.34, 10.45, 23.12], [-0.15, 7.77, 23.19], [1.82, 5.99, 23.45], [-5.0, 11.18, 24.08], [-5.79, 8.6, 24.33], [5.08, 7.29, 24.65], [-0.47, 5.66, 24.7], [1.91, 3.68, 25.24], [-6.88, 12.73, 25.54], [-0.61, 2.06, 25.62], [-9.33, 8.68, 25.16], [-7.37, 10.65, 27.15], [-1.31, 3.48, 27.44], [0.7, 7.93, 25.64], [2.77, 4.45, 26.74], [0.19, 0.41, 26.13], [2.01, 6.18, 26.42], [4.15, 7.93, 27.15], [-4.5, 14.54, 26.87], [1.21, 4.04, 27.74], [-7.26, 13.02, 28.13], [-10.03, 9.24, 27.52], [-8.23, 5.85, 7.31], [-2.77, 2.81, 7.69], [2.2, 7.98, 8.09], [-4.95, 13.36, 8.79], [-2.89, 11.51, 8.92], [-1.09, 1.08, 9.0], [-1.63, 9.5, 9.67], [-4.46, 6.22, 9.35], [2.61, 9.49, 9.16], [-3.07, 13.4, 9.12], [0.78, 9.98, 9.39], [-8.72, 7.45, 9.43], [-6.74, 5.63, 9.57], [-2.42, 3.04, 10.37], [2.5, 8.3, 10.67], [-2.9, 7.19, 10.94], [-3.42, 13.15, 10.99], [-1.13, 11.19, 11.28], [-4.44, 4.9, 11.5], [-3.34, 9.53, 12.1], [-0.97, 8.33, 12.34], [1.13, 10.26, 12.45], [-4.46, 11.7, 12.58], [1.4, 7.89, 12.8], [-5.55, 3.93, 12.71], [-2.77, 7.83, 12.72], [-6.66, 5.46, 12.95], [-4.57, 7.33, 13.07], [-2.23, 6.11, 13.32], [-1.12, 10.77, 13.9], [-4.41, 4.46, 14.15], [-2.23, 2.29, 14.31], [-2.63, 8.45, 14.51], [-8.16, 7.11, 14.67], [-3.31, 12.32, 14.91], [0.96, 9.72, 15.5], [2.91, 7.92, 15.75], [-6.5, 5.32, 15.86], [-4.15, 5.87, 16.1], [-1.38, 9.79, 16.1], [-2.77, 13.7, 16.1], [2.77, 9.79, 16.1], [-4.57, 14.25, 16.35], [-2.91, 3.82, 16.46], [-0.96, 2.02, 16.71], [-7.76, 7.25, 17.29], [-2.91, 12.46, 17.54], [-0.14, 11.12, 17.7], [2.23, 9.45, 17.9], [-3.89, 7.28, 18.06], [-1.64, 8.8, 18.3], [-6.08, 5.64, 18.89], [-3.73, 4.41, 19.14], [-4.41, 14.14, 19.25], [1.38, 7.83, 19.49], [-4.15, 11.74, 19.49], [-2.77, 7.83, 19.49], [0.0, 11.74, 19.49], [-1.12, 1.51, 19.74], [-1.8, 11.25, 19.85], [0.54, 10.02, 20.1], [-3.89, 6.86, 20.68], [-1.64, 8.37, 20.93], [-7.76, 6.21, 21.09], [-5.4, 4.54, 21.29], [-2.63, 3.2, 21.45], [2.23, 8.4, 21.69], [-4.62, 13.74, 22.33], [-2.79, 11.88, 22.47], [-0.95, 1.39, 22.64], [-1.33, 9.99, 22.63], [-4.17, 6.42, 23.01], [-2.75, 1.96, 22.88], [-8.33, 5.91, 22.86], [0.96, 10.25, 23.16], [-8.36, 7.78, 23.08], [-6.51, 5.88, 23.38], [-2.21, 3.33, 24.05], [2.63, 8.58, 24.35], [-3.53, 7.15, 25.31], [-3.33, 13.44, 24.66], [-1.3, 11.37, 24.69], [-4.39, 4.66, 24.67], [-3.87, 9.69, 26.39], [-1.53, 8.75, 25.51], [0.65, 10.3, 26.23], [-4.53, 12.08, 26.39], [-7.28, 7.34, 27.51], [-5.64, 4.19, 25.99], [-2.83, 8.14, 26.77], [-6.3, 5.98, 25.96], [-4.3, 7.5, 27.79], [-1.66, 6.68, 27.22], [-1.53, 11.71, 27.24], [-4.39, 4.76, 27.32], [-1.87, 9.07, 28.11], [2.21, 4.69, 46.23], [-0.06, 5.26, 46.41], [0.8, 2.83, 46.42], [-9.78, 9.26, 44.6], [-8.39, 11.2, 44.49], [1.75, 6.02, 44.49], [2.22, 4.7, 42.6], [-0.09, 5.34, 42.64], [0.83, 2.75, 42.64], [-9.78, 9.26, 40.75], [-8.39, 11.21, 40.75], [1.75, 6.01, 40.75], [2.22, 4.7, 38.87], [-0.09, 5.34, 38.87], [0.83, 2.75, 38.87], [-9.78, 9.26, 36.98], [-8.39, 11.21, 36.98], [1.75, 6.01, 36.98], [2.22, 4.7, 35.1], [-0.09, 5.34, 35.1], [0.83, 2.75, 35.1], [-9.76, 9.28, 33.28], [-8.34, 11.24, 33.17], [1.73, 6.01, 33.21], [2.19, 4.73, 31.29], [-0.15, 5.33, 31.31], [0.75, 2.78, 31.45], [-9.8, 9.29, 29.73], [-8.31, 11.01, 29.77], [1.7, 6.09, 29.53], [-3.32, 8.61, 46.23], [-5.6, 9.17, 46.41], [-4.74, 6.74, 46.42], [-4.24, 5.35, 44.6], [-2.85, 7.28, 44.49], [-3.79, 9.93, 44.49], [-3.32, 8.61, 42.6], [-5.62, 9.25, 42.64], [-4.71, 6.67, 42.64], [-4.24, 5.35, 40.75], [-2.85, 7.29, 40.75], [-3.79, 9.93, 40.75], [-3.32, 8.61, 38.87], [-5.62, 9.25, 38.87], [-4.71, 6.67, 38.87], [-4.24, 5.35, 36.98], [-2.85, 7.29, 36.98], [-3.79, 9.93, 36.98], [-3.32, 8.61, 35.1], [-5.62, 9.25, 35.1], [-4.71, 6.67, 35.1], [-4.24, 5.33, 33.24], [-2.86, 7.28, 33.21], [-3.81, 9.92, 33.21], [-3.33, 8.58, 31.32], [-5.75, 9.21, 31.31], [-4.8, 6.65, 31.38], [-4.26, 5.37, 29.57], [-2.74, 7.05, 29.79], [-3.9, 9.92, 29.6], [-5.17, 13.83, 46.23], [3.63, 6.56, 46.41], [-6.58, 11.96, 46.42], [-6.09, 10.57, 44.6], [-4.7, 12.5, 44.49], [-5.63, 15.15, 44.49], [-5.16, 13.83, 42.6], [3.6, 6.64, 42.64], [-6.55, 11.88, 42.64], [-6.09, 10.57, 40.75], [-4.7, 12.51, 40.75], [-5.63, 15.15, 40.75], [-5.16, 13.83, 38.87], [3.6, 6.64, 38.87], [-6.55, 11.88, 38.87], [-6.09, 10.57, 36.98], [-4.7, 12.51, 36.98], [-5.63, 15.15, 36.98], [-5.16, 13.83, 35.1], [3.6, 6.64, 35.1], [-6.55, 11.88, 35.1], [-6.08, 10.56, 33.2], [-4.68, 12.53, 33.24], [-5.62, 15.17, 33.22], [-5.15, 13.89, 31.36], [3.61, 6.6, 31.38], [-6.31, 11.93, 31.23], [-6.09, 10.57, 29.46], [-4.5, 12.2, 28.66], [-5.59, 15.24, 29.62], [0.37, 9.91, 46.23], [-1.91, 10.48, 46.41], [-1.05, 8.05, 46.42], [-0.55, 6.65, 44.6], [0.84, 8.59, 44.49], [-0.1, 11.24, 44.49], [0.37, 9.92, 42.6], [-1.93, 10.56, 42.64], [-1.02, 7.97, 42.64], [-0.55, 6.65, 40.75], [0.84, 8.6, 40.75], [-0.1, 11.23, 40.75], [0.37, 9.92, 38.87], [-1.93, 10.55, 38.87], [-1.02, 7.97, 38.87], [-0.55, 6.65, 36.98], [0.84, 8.6, 36.98], [-0.1, 11.23, 36.98], [0.37, 9.92, 35.1], [-1.93, 10.55, 35.1], [-1.02, 7.97, 35.1], [-0.55, 6.66, 33.22], [0.87, 8.61, 33.23], [-0.08, 11.24, 33.19], [0.42, 9.89, 31.24], [-1.92, 10.5, 31.37], [-0.92, 8.01, 31.37], [-0.51, 6.73, 29.54], [0.94, 8.55, 29.35], [-0.09, 11.34, 29.59], [-7.01, 7.3, 46.23], [-9.29, 7.87, 46.41], [-2.89, 13.27, 46.42], [-2.4, 11.87, 44.6], [-6.54, 5.98, 44.49], [-7.48, 8.63, 44.49], [-7.01, 7.31, 42.6], [-9.31, 7.95, 42.64], [-2.86, 13.19, 42.64], [-2.4, 11.87, 40.75], [-6.54, 5.99, 40.75], [-7.48, 8.62, 40.75], [-7.01, 7.31, 38.87], [-9.31, 7.95, 38.87], [-2.86, 13.19, 38.87], [-2.4, 11.87, 36.98], [-6.54, 5.99, 36.98], [-7.48, 8.62, 36.98], [-7.01, 7.31, 35.1], [-9.31, 7.95, 35.1], [-2.86, 13.19, 35.1], [-2.4, 11.85, 33.21], [-6.61, 5.97, 33.19], [-7.47, 8.63, 33.25], [-7.02, 7.26, 31.28], [-9.24, 7.94, 31.44], [-2.95, 13.1, 31.19], [-2.35, 11.67, 29.48], [-6.57, 5.95, 29.35], [-7.54, 8.58, 29.32], [-1.48, 3.39, 46.23], [-3.75, 3.95, 46.41], [2.64, 9.35, 46.42], [3.14, 7.96, 44.6], [-1.01, 2.06, 44.49], [-1.94, 4.71, 44.49], [-1.47, 3.39, 42.6], [-3.78, 4.03, 42.64], [2.67, 9.28, 42.64], [3.14, 7.96, 40.75], [-1.01, 2.07, 40.75], [-1.94, 4.71, 40.75], [-1.47, 3.39, 38.87], [-3.78, 4.03, 38.87], [2.67, 9.28, 38.87], [3.14, 7.96, 36.98], [-1.01, 2.07, 36.98], [-1.94, 4.71, 36.98], [-1.47, 3.39, 35.1], [-3.78, 4.03, 35.1], [2.67, 9.28, 35.1], [3.13, 7.97, 33.23], [-1.03, 2.07, 33.23], [-1.94, 4.71, 33.23], [-1.5, 3.39, 31.29], [-3.7, 4.06, 31.34], [2.72, 9.24, 31.3], [3.18, 7.86, 29.51], [-1.01, 2.05, 29.39], [-1.93, 4.65, 29.25]], "largest_force_eV_per_A": 0.044}, "notes_on_the_results": {"warnings": ["AgSbF₆'s bare levels, and so the dipole, are those of its partly filled plane, and may be far from a real surface's. So may the line-up, where the crystals hardly bond.", "The joined cell has rearranged, moving an atom of Ag in AgSbF₆ by 1.4 Å, and another search could end elsewhere.", "AgSbF₆ relaxed to a volume 6% under that of the measured structure from which it started."]}, "run_times": ["structure search with the learned potential PET-MAD and D3 (372 atoms): 1,936 s on 16 vCPUs (AMD EPYC).", "r²SCAN+rVV10 potentials and edges of a bulk crystal in our DFT code, 2 runs (3 to 32 atoms): 9 s each on 16 vCPUs (AMD EPYC, Intel Xeon).", "HSE06 band edges of a bulk crystal in our DFT code (32 atoms): 10 s on 60 vCPUs (AMD EPYC).", "HSE06 band edges of a bulk crystal in our DFT code (3 atoms): 5 s on 16 vCPUs (Intel Xeon).", "r²SCAN+rVV10 relaxation of a slab in our DFT code, 3 runs (180 to 372 atoms): 234 to 2,015 s each on 16 vCPUs (AMD EPYC, Intel Xeon).", "r²SCAN+rVV10 single point of a slab in our DFT code, 3 runs (180 to 372 atoms): 105 to 546 s each on 16 vCPUs (AMD EPYC, Intel Xeon)."]}